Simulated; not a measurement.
{"formula": "LaNiPt", "space_group": "P-6m2", "property": "altermagnetism and spin splitting", "method": {"name": "r²SCAN", "program": "dft", "known_error": "Its classing of a given order agreed with a second analysis for all 137 antiferromagnets in our tests, so it is as sure as the calculated order and structure."}, "notes": ["In the calculated order, spins are opposed in all of the Ni–Ni pairs at 4.08 Å and in none at 4.24 Å. The real crystal's pattern can be another.", "The values leave out spin–orbit coupling.", "The remaining notes are on the crystal's structure and ground state.", "r²SCAN can give a metal moments that are too large, or that the real one lacks, and can choose the wrong order."], "structure": {"cell": {"a": 4.238, "c": 4.077}, "sites": [["La", "1a", 0, 0, 0], ["Ni", "1d", "1/3", "2/3", 0.5], ["Pt", "1f", "2/3", "1/3", 0.5]], "relaxed_in": "r²SCAN", "starting_structure": "a calculated one from the Alexandria database"}, "values": {"is_altermagnet": false, "largest_spin_moment_within_a_sphere_μB": 0.57}, "ground_state": {"method": "r²SCAN", "program": "dft", "energy_above_hull_meV_per_atom": 68, "magnetic_order": "antiferromagnetic"}, "notes_on_the_results": {"notes": ["It isn't an altermagnet, since a translation takes one spin's atoms to the other's, which makes the two spins' bands the same at every k-point. None of the orders that were searched is one.", "The remaining notes are on the crystal's structure and ground state.", "Spin–orbit coupling takes the ground state's density of states at the Fermi level from 0.47 to 0.58 per eV per atom."]}}